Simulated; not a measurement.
{"material": "amorphous Ca₀.₉Sc₀.₁O₁.₀₅ on Ge", "family": "amorphous insulators on silicon, germanium and other cubic channels", "design": {"channel": "Ge", "host": "Ca", "guest": "Sc", "share": 0.1, "nitrogen": 0}, "what": "one cell of amorphous Ca₀.₉Sc₀.₁O₁.₀₅", "formula": "Ca50Sc6O59", "method": "Quenched from the melt with the learned potential PET-MAD, which also gave the vibrations, and relaxed with its cell in r²SCAN (our DFT code). The gap with vibrations is from one snapshot, so its difference from the gap at rest is noisy. A gap is at Γ. It passes over one filled level for every 20 anions, and up to as many empty ones that are spread over fewer than ten atoms. Our DFT code is version 0.2.0, and VASP is version 6.6.1, in our patched build r10. PET-MAD gives forces in two ways, as the gradient of its energy and by a quicker direct prediction, which needn't agree with it. This cell was quenched with the gradient, and the glasses in the method's own check against measurements with the direct forces. The optical permittivity is from r²SCAN in VASP.", "check_against_measurements": {"summary": "This method failed its check, against internal photoemission from one group on 12 channels and photoemission from seven groups on silicon. Between channels, a change in the insulator's conduction edge over the channel's valence edge was 0.68 eV off (root mean square), where 0.5 was allowed and predicting no change gives 0.70. A change of insulator was 0.69 eV off for electrons, against 0.64, and 0.87 for holes, against 0.92. Without silica, both were about twice as far off as predicting no change. Against internal photoemission, the conduction edges of insulators other than silica lay 0.5 eV too low on silicon, on average, and 0.5 eV too high on germanium. Barriers for holes were 0.7 eV too high on average, and Al₂O₃'s and HfO₂'s on silicon 0.9 to 2.3 eV too high. Nine of the alloy channels weren't compared, SiGe among them. The channel's gap, which the barrier for electrons subtracts, is unchecked, as are the density, the permittivity and the bonds.", "properties": {}}, "caveats": ["By our own rule, a cell is partly crystallised if its cations' strongest Bragg peak is over half a perfect crystal's. Glassy ones have 0.15 to 0.4 of it, and some lie between.", "The hybrid's gaps of these glasses can miss those of real films by about 2 eV either way. Silica's is 9.9 eV against a measured 8.9 (Afanas'ev and Stesmans, 2000)."], "quench_ps": 13.8, "partly_crystallised": false, "density_g_cm3": 3.122, "optical_permittivity_zz": 3.48, "gap_ev": {"r2scan": 3.337, "hse06": 4.32, "dielectric_dependent_pbe0": 5.368, "dielectric_dependent_pbe0_with_vibrations": 4.961}, "cations": {"Ca": {"anions_around": 5.56, "median_bond_angstrom": 2.362}, "Sc": {"anions_around": 5.333, "median_bond_angstrom": 2.074}}, "largest_force_left_ev_angstrom": 0.037, "structure_from_learned_potential": {"lattice_angstrom": [[12.189, 0.0, 0.0], [0.0, 12.189, 0.0], [0.0, 0.0, 12.189]], "sites_fractional": [["O", 0.6194, 0.3484, 0.0276], ["O", 0.6344, 0.8309, 0.2294], ["O", 0.6358, 0.1758, 0.4801], ["O", 0.9055, 0.1966, 0.211], ["Ca", 0.2293, 0.0384, 0.1895], ["O", 0.3581, 0.1848, 0.5171], ["O", 0.5137, 0.583, 0.8412], ["Ca", 0.2711, 0.033, 0.4316], ["Ca", 0.0555, 0.8585, 0.6535], ["Ca", 0.941, 0.3503, 0.4984], ["O", 0.171, 0.1657, 0.329], ["Ca", 0.1554, 0.1876, 0.7516], ["Ca", 0.9982, 0.0971, 0.3411], ["Ca", 0.4996, 0.4624, 0.161], ["Ca", 0.4132, 0.3169, 0.6342], ["O", 0.054, 0.4471, 0.3923], ["Ca", 0.6647, 0.5139, 0.9388], ["Ca", 0.881, 0.3243, 0.8355], ["Ca", 0.2505, 0.5102, 0.0427], ["Ca", 0.5014, 0.0613, 0.5542], ["O", 0.9242, 0.7353, 0.6868], ["O", 0.9169, 0.3902, 0.0265], ["O", 0.7625, 0.9329, 0.8682], ["Sc", 0.8971, 0.0673, 0.8839], ["Ca", 0.5936, 0.8022, 0.81], ["Ca", 0.2817, 0.787, 0.2048], ["O", 0.4256, 0.1658, 0.2355], ["O", 0.8087, 0.4772, 0.5499], ["O", 0.254, 0.5783, 0.8735], ["O", 0.7913, 0.6528, 0.9108], ["O", 0.3463, 0.6338, 0.1305], ["Ca", 0.5323, 0.9813, 0.2765], ["O", 0.5611, 0.8524, 0.992], ["Ca", 0.6523, 0.0158, 0.0021], ["Ca", 0.1554, 0.469, 0.7503], ["O", 0.2061, 0.1639, 0.0571], ["Ca", 0.5939, 0.5426, 0.675], ["Ca", 0.3546, 0.6516, 0.7283], ["O", 0.011, 0.1907, 0.871], ["O", 0.1206, 0.9194, 0.4897], ["Sc", 0.5949, 0.6739, 0.251], ["O", 0.3519, 0.9323, 0.2843], ["O", 0.8291, 0.4033, 0.3278], ["O", 0.141, 0.4206, 0.1529], ["Ca", 0.9506, 0.5621, 0.9594], ["Ca", 0.6272, 0.255, 0.8697], ["O", 0.2158, 0.7831, 0.6945], ["Ca", 0.4561, 0.6895, 0.9905], ["O", 0.3177, 0.3961, 0.3591], ["O", 0.5427, 0.9489, 0.7025], ["Ca", 0.2739, 0.2831, 0.1982], ["Ca", 0.4747, 0.2701, 0.3855], ["Ca", 0.7088, 0.0204, 0.7208], ["Ca", 0.3896, 0.4359, 0.8585], ["O", 0.8712, 0.1776, 0.4643], ["Ca", 0.1339, 0.0314, 0.9435], ["O", 0.5507, 0.4103, 0.5386], ["Sc", 0.0604, 0.8315, 0.3699], ["O", 0.5962, 0.3294, 0.26], ["Sc", 0.5431, 0.2156, 0.1327], ["Ca", 0.7067, 0.3119, 0.6072], ["Ca", 0.5357, 0.815, 0.5497], ["O", 0.2277, 0.8916, 0.0452], ["Ca", 0.3459, 0.9269, 0.7202], ["O", 0.3749, 0.3716, 0.0543], ["O", 0.6605, 0.713, 0.6528], ["O", 0.82, 0.9704, 0.5867], ["O", 0.3258, 0.472, 0.6592], ["O", 0.217, 0.3295, 0.8531], ["O", 0.9629, 0.988, 0.0072], ["O", 0.0739, 0.2544, 0.6009], ["Ca", 0.7148, 0.761, 0.0491], ["O", 0.5042, 0.1183, 0.9935], ["Ca", 0.8437, 0.5687, 0.7157], ["Ca", 0.9786, 0.3689, 0.2265], ["Ca", 0.1916, 0.525, 0.3035], ["Ca", 0.899, 0.8045, 0.8547], ["O", 0.1764, 0.7152, 0.3466], ["O", 0.8325, 0.9813, 0.3312], ["Ca", 0.6678, 0.4729, 0.3915], ["Ca", 0.4082, 0.5205, 0.4741], ["O", 0.2806, 0.0574, 0.8348], ["Ca", 0.8951, 0.5706, 0.3995], ["O", 0.7928, 0.1869, 0.7226], ["Ca", 0.3979, 0.9509, 0.9654], ["O", 0.5141, 0.5603, 0.3279], ["O", 0.0359, 0.7252, 0.9575], ["O", 0.7347, 0.6521, 0.3319], ["Ca", 0.7844, 0.2852, 0.0878], ["Ca", 0.1978, 0.2921, 0.4601], ["O", 0.8535, 0.826, 0.1519], ["Ca", 0.2707, 0.7823, 0.5103], ["O", 0.9775, 0.4764, 0.7979], ["O", 0.7752, 0.1575, 0.9565], ["Ca", 0.0913, 0.2993, 0.9966], ["O", 0.3757, 0.928, 0.5385], ["O", 0.6663, 0.1104, 0.1728], ["Ca", 0.9399, 0.1154, 0.6281], ["O", 0.6029, 0.6143, 0.0968], ["Ca", 0.2018, 0.7557, 0.8894], ["Sc", 0.7512, 0.0426, 0.4599], ["Sc", 0.7917, 0.8196, 0.298], ["O", 0.4682, 0.2833, 0.7959], ["Ca", 0.3495, 0.21, 0.9331], ["Ca", 0.7509, 0.2354, 0.3216], ["Ca", 0.8503, 0.0318, 0.1517], ["O", 0.616, 0.9466, 0.4465], ["O", 0.4153, 0.6803, 0.5567], ["O", 0.3902, 0.8018, 0.8515], ["Ca", 0.8065, 0.7873, 0.5664], ["O", 0.0037, 0.9919, 0.7681], ["O", 0.711, 0.4195, 0.778], ["O", 0.0759, 0.9381, 0.2493], ["O", 0.916, 0.7621, 0.4078], ["Ca", 0.0289, 0.8426, 0.0947]]}, "structure_after_r2scan": {"lattice_angstrom": [[11.97, 0.711, -0.152], [0.711, 11.932, 0.078], [-0.152, 0.078, 12.028]], "sites_fractional": [["O", 0.5987, 0.3356, 0.9974], ["O", 0.6037, 0.8745, 0.2422], ["O", 0.6012, 0.1268, 0.4832], ["O", 0.8991, 0.2002, 0.249], ["Ca", 0.1713, 0.0427, 0.1649], ["O", 0.3238, 0.2201, 0.5414], ["O", 0.5315, 0.5742, 0.8272], ["Ca", 0.2554, 0.0631, 0.4291], ["Ca", 0.0555, 0.8548, 0.6479], ["Ca", 0.9031, 0.3644, 0.4893], ["O", 0.1497, 0.1881, 0.3058], ["Ca", 0.182, 0.2044, 0.6919], ["Ca", 0.9931, 0.1132, 0.3936], ["Ca", 0.4556, 0.4845, 0.184], ["Ca", 0.3819, 0.3573, 0.6481], ["O", 0.0405, 0.4534, 0.3668], ["Ca", 0.6822, 0.4962, 0.9384], ["Ca", 0.866, 0.3069, 0.862], ["Ca", 0.2191, 0.5353, 0.0223], ["Ca", 0.4769, 0.1, 0.6215], ["O", 0.9792, 0.6892, 0.6917], ["O", 0.8529, 0.4062, 0.028], ["O", 0.7973, 0.9268, 0.9071], ["Sc", 0.9018, 0.0528, 0.9034], ["Ca", 0.5962, 0.7698, 0.8308], ["Ca", 0.2653, 0.7967, 0.2046], ["O", 0.4227, 0.1721, 0.2509], ["O", 0.8008, 0.5422, 0.5291], ["O", 0.2828, 0.5859, 0.8665], ["O", 0.8025, 0.6394, 0.9117], ["O", 0.321, 0.6286, 0.1279], ["Ca", 0.4919, 0.0003, 0.3333], ["O", 0.5673, 0.8145, 0.018], ["Ca", 0.6521, 0.9663, 0.0784], ["Ca", 0.1493, 0.5245, 0.7402], ["O", 0.2194, 0.1672, 0.0282], ["Ca", 0.6195, 0.5557, 0.6456], ["Ca", 0.3656, 0.651, 0.7178], ["O", 0.0206, 0.1739, 0.8216], ["O", 0.1122, 0.9437, 0.4767], ["Sc", 0.5733, 0.7087, 0.2211], ["O", 0.3207, 0.9409, 0.2972], ["O", 0.8103, 0.4024, 0.3237], ["O", 0.1073, 0.4261, 0.1071], ["Ca", 0.9606, 0.5338, 0.9893], ["Ca", 0.6393, 0.1805, 0.8956], ["O", 0.2344, 0.7984, 0.6715], ["Ca", 0.4397, 0.6693, 0.9827], ["O", 0.3126, 0.4177, 0.333], ["O", 0.5523, 0.9413, 0.7227], ["Ca", 0.2625, 0.2812, 0.1778], ["Ca", 0.4632, 0.2814, 0.3956], ["Ca", 0.7324, 0.9608, 0.7368], ["Ca", 0.4456, 0.4166, 0.8901], ["O", 0.8208, 0.196, 0.5106], ["Ca", 0.1479, 0.0358, 0.9121], ["O", 0.5397, 0.414, 0.529], ["Sc", 0.0604, 0.828, 0.3718], ["O", 0.5789, 0.3414, 0.2619], ["Sc", 0.5238, 0.222, 0.1335], ["Ca", 0.6706, 0.2766, 0.6399], ["Ca", 0.5644, 0.8274, 0.5651], ["O", 0.241, 0.8921, 0.0316], ["Ca", 0.3578, 0.9192, 0.7123], ["O", 0.3731, 0.3624, 0.0544], ["O", 0.7022, 0.7245, 0.6829], ["O", 0.8695, 0.9512, 0.6086], ["O", 0.2826, 0.5171, 0.6099], ["O", 0.2517, 0.3365, 0.7999], ["O", 0.0065, 0.0285, 0.037], ["O", 0.0559, 0.2287, 0.5458], ["Ca", 0.741, 0.7162, 0.0677], ["O", 0.5082, 0.0993, 0.0039], ["Ca", 0.8575, 0.5545, 0.7288], ["Ca", 0.9795, 0.3492, 0.2191], ["Ca", 0.17, 0.5448, 0.2817], ["Ca", 0.9192, 0.7701, 0.8511], ["O", 0.1976, 0.7105, 0.3667], ["O", 0.8376, 0.0023, 0.3483], ["Ca", 0.6489, 0.4862, 0.3791], ["Ca", 0.3864, 0.5536, 0.4589], ["O", 0.2912, 0.0712, 0.7975], ["Ca", 0.8789, 0.5757, 0.3592], ["O", 0.779, 0.1401, 0.7598], ["Ca", 0.4093, 0.9399, 0.9777], ["O", 0.5008, 0.6125, 0.3217], ["O", 0.0598, 0.6871, 0.981], ["O", 0.7347, 0.6744, 0.2642], ["Ca", 0.7484, 0.3067, 0.121], ["Ca", 0.1778, 0.3248, 0.4382], ["O", 0.8255, 0.8621, 0.145], ["Ca", 0.2983, 0.8116, 0.4894], ["O", 0.0025, 0.4461, 0.8295], ["O", 0.8099, 0.1684, 0.9885], ["Ca", 0.1131, 0.3082, 0.9332], ["O", 0.4024, 0.9586, 0.5256], ["O", 0.67, 0.1319, 0.1759], ["Ca", 0.9338, 0.1246, 0.6535], ["O", 0.5884, 0.5933, 0.0936], ["Ca", 0.1985, 0.7764, 0.8824], ["Sc", 0.7595, 0.0227, 0.4877], ["Sc", 0.773, 0.8422, 0.305], ["O", 0.5104, 0.2522, 0.7582], ["Ca", 0.3602, 0.1982, 0.9079], ["Ca", 0.7309, 0.219, 0.3374], ["Ca", 0.8625, 0.0568, 0.1587], ["O", 0.7008, 0.8739, 0.4626], ["O", 0.4593, 0.6877, 0.5659], ["O", 0.3964, 0.8012, 0.8517], ["Ca", 0.8354, 0.7462, 0.5595], ["O", 0.0353, 0.9119, 0.8287], ["O", 0.7403, 0.4148, 0.7496], ["O", 0.0824, 0.8938, 0.2297], ["O", 0.9199, 0.754, 0.3878], ["Ca", 0.0066, 0.8468, 0.0749]]}, "run_times": ["r²SCAN and HSE06 on the channel's crystal in our DFT code (8 atoms): 44 s on 16 vCPUs (Intel Xeon).", "melt and quench of the insulator on the channel with PET-MAD, 10 runs (237 atoms): 529 to 1,147 s each on 16 vCPUs (AMD EPYC, Intel Xeon).", "r²SCAN relaxation of the stack in our DFT code, 10 runs (237 atoms): 375 to 648 s each on 16 vCPUs (AMD EPYC, Intel Xeon).", "melt, quench and vibrations of the glass with PET-MAD, on its energy's gradient, 6 runs (115 atoms): 4,518 to 4,684 s each on 4 vCPUs (AMD EPYC).", "r²SCAN relaxation of the glass in our DFT code, 6 runs (115 atoms): 84 to 730 s each on 16 vCPUs (AMD EPYC, Intel Xeon).", "levels of the glass in our DFT code, once with HSE06 and twice with dielectric-dependent PBE0, 6 runs (115 atoms): 312 to 742 s each on 16 vCPUs (AMD EPYC, Intel Xeon)."]}